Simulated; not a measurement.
{"series": "Defects between the atoms in β-Ga2O3, at a charge of +3, as scatterers of heat", "what_changes": "the guest", "about": "These values are gathered from the members' own records, and the series may have further members that aren't given here. A pair of members is compared in the methods that have both. The methods disagree on it if two put it in opposite orders, each by more than any stated margin, and it's otherwise too close to tell if one is within that margin. Signs are counted likewise. A percentage is null where the mean size is within the margin. Agreement between methods doesn't show that they're right.", "quantities": [{"quantity": "the thermal resistivity that 1e20 defects per cm³ add at 300 K, in m K/kW", "methods_and_checks": ["Each value is from VASP's force constants in that method, our T-matrix for one defect, and phono3py's Boltzmann equation, with our own sum over the three lowest branches. HSE06 and PBEsol take part of their force constants from r²SCAN, so the three aren't independent. Scattering by free carriers is left out, and for dopants that give them the measured added resistivity is typically four times r²SCAN's. For other impurities r²SCAN's is typically off by a factor of 1.6, either way. Both missed our pass mark of 1.5. Defects nearly always lower the conductivity, so the tally of signs says little here."], "members": [{"member": "Al", "r²SCAN": 25.1, "HSE06": 27.2, "PBEsol": 27.2}, {"member": "Fe", "note": "It's rough in every method, for a reason that its own record gives.", "r²SCAN": 28.2, "HSE06": 31.2, "PBEsol": 31.3}], "agreement": {"all methods": {"on_each_member's_sign": {"agree": 2, "disagree": 0}, "on_each_pair's_order": {"agree": 1, "disagree": 0}}, "HSE06 against r²SCAN": {"on_each_member's_sign": {"agree": 2, "disagree": 0}, "on_each_pair's_order": {"agree": 1, "disagree": 0}, "mean_difference": 2.55, "mean_absolute_difference_as_percent_of_the_mean_size": 9.6, "mean_absolute_difference_in_changes_between_members_as_percent_of_their_mean_size": 29.0}, "PBEsol against r²SCAN": {"on_each_member's_sign": {"agree": 2, "disagree": 0}, "on_each_pair's_order": {"agree": 1, "disagree": 0}, "mean_difference": 2.6, "mean_absolute_difference_as_percent_of_the_mean_size": 9.8, "mean_absolute_difference_in_changes_between_members_as_percent_of_their_mean_size": 32.3}}}, {"quantity": "the fall in the conductivity, as a mean over directions, at 300 K with 1e20 defects per cm³, in per cent", "methods_and_checks": ["Each value is from VASP's force constants in that method, our T-matrix for one defect, and phono3py's Boltzmann equation, with our own sum over the three lowest branches. HSE06 and PBEsol take part of their force constants from r²SCAN, so the three aren't independent. Scattering by free carriers is left out, and for dopants that give them the measured added resistivity is typically four times r²SCAN's. For other impurities r²SCAN's is typically off by a factor of 1.6, either way. Both missed our pass mark of 1.5. Defects nearly always lower the conductivity, so the tally of signs says little here."], "members": [{"member": "Al", "r²SCAN": 32.3, "HSE06": 30.9, "PBEsol": 31.9}, {"member": "Fe", "note": "It's rough in every method, for a reason that its own record gives.", "r²SCAN": 34.9, "HSE06": 33.9, "PBEsol": 35.0}], "agreement": {"margin": 1.0, "all methods": {"on_each_member's_sign": {"agree": 2, "disagree": 0}, "on_each_pair's_order": {"agree": 1, "disagree": 0}}, "HSE06 against r²SCAN": {"on_each_member's_sign": {"agree": 2, "disagree": 0}, "on_each_pair's_order": {"agree": 1, "disagree": 0}, "mean_difference": -1.2, "mean_absolute_difference_as_percent_of_the_mean_size": 3.6, "mean_absolute_difference_in_changes_between_members_as_percent_of_their_mean_size": 15.4}, "PBEsol against r²SCAN": {"on_each_member's_sign": {"agree": 2, "disagree": 0}, "on_each_pair's_order": {"agree": 1, "disagree": 0}, "mean_difference": -0.15, "mean_absolute_difference_as_percent_of_the_mean_size": 0.7, "mean_absolute_difference_in_changes_between_members_as_percent_of_their_mean_size": 19.2}}}]}